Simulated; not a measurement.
{"formula": "CoO2H", "space_group": "R-3m", "property": "large polarons", "method": {"name": "r²SCAN+U (U = 2.3 eV on Co), by Fröhlich's model and Feynman's solution of it, from the band masses, the Born charges and the vibrations at Γ", "program": "dft", "known_error": "In our tests on six simple semiconductors and halides, the electrons' coupling lay within 20% of the value that follows from measurements in five (listed by Devreese, arXiv:cond-mat/0004497) and was half of it in CuCl (whose measured phonon we took from memory), and holes, edges of d or f bands and compounds of Pb, Bi or Po weren't tested."}, "notes": ["Masses are in electron masses, at the polar phonons' energy from each band edge, and α is the Fröhlich coupling. The model leaves out short-range forces, which can trap a carrier whatever its α.", "Here k is in the reciprocal vectors of the cell that is given.", "The remaining notes are on the crystal's structure and ground state.", "A real form can lie above another if it is made at high pressure or temperature. DFT can also misrank two forms, as r²SCAN puts rutile above anatase, and hcp Co above bcc.", "In a compound of low-spin Fe, Co or Ni without moments, the gap in r²SCAN+U can be too wide as well as too narrow."], "caution": "Some of these results are doubtful; see the notes after them.", "structure": {"cell": {"a": 2.849, "c": 12.951}, "sites": [["Co", "3a", 0, 0, 0], ["O", "6c", 0, 0, 0.4074], ["H", "3b", 0, 0, 0.5]], "relaxed_in": "r²SCAN+U (U = 2.3 eV on Co)", "starting_structure": "a calculated one from the Materials Project"}, "values": {"electron_frohlich_coupling": null, "electron_polaron_binding_meV": null, "electron_polaron_mass_m_e": null, "hole_frohlich_coupling": null, "hole_polaron_binding_meV": null, "hole_polaron_mass_m_e": null, "mean_longitudinal_polar_phonon_meV": null}, "ground_state": {"method": "r²SCAN+U", "program": "dft", "energy_above_hull_meV_per_atom": 8, "magnetic_order": "none"}, "notes_on_the_results": {"notes": ["A vibration at Γ is imaginary, at 782i cm⁻¹, so the crystal would distort. That vibration's kinetic energy is 93% H.", "ε∞ is 5.36. What follows is for the undistorted crystal, and leaves out any vibration that stays imaginary with the long wave's own field. By the others, 1/ε∞ − 1/ε₀, as a mean over directions, is 0.352, which is over 1/ε∞, as it can be only in an unstable crystal. The longitudinal polar modes that screen most lie between 8 and 187 meV. One mean stands for them only roughly. Of all this, only ε∞ counts as a value.", "Electrons, at a point near k = (0, 0.29, 0.97): the conductivity mass is 1.3, and α uses ⟨√m⟩² = 1.3. Summed over the polar modes, α is 8.83, and with a mean phonon of 42 meV the length √(ħ/2mω) is 8.3 Å. The polaron is bound by 465 meV, and its mass is 53. The polaron's binding and mass are unsure, since so strongly coupled a carrier may well trap itself and hop, which a large polaron's model doesn't describe. None of these numbers for the electrons counts as a value, since the crystal would distort.", "Holes, at a point near k = (0, 0.15, 1.33): the conductivity mass is 2.6, and α uses ⟨√m⟩² = 2.9. Summed over the polar modes, α is 14.36, and with a mean phonon of 39 meV the length √(ħ/2mω) is 5.8 Å. The polaron is bound by 955 meV, and its mass is 1200. By direction and band, the masses run from about 1.4 to 6.2 or more, so one mass stands for them only roughly. The polaron's binding and mass are unsure, since so strongly coupled a carrier may well trap itself and hop, which a large polaron's model doesn't describe. None of these numbers for the holes counts as a value, since the crystal would distort.", "The remaining notes are on the crystal's structure and ground state.", "The crystal lies 8 meV per atom above another structure of this formula, one from our own calculations in space group P2_1/m."]}, "run_times": {"this_property": ["r²SCAN+U DFPT Γ-point phonons, permittivity and Born charges with their ground state (4 atoms, 500 k-points, further k-points of its own for the field's response): 19 s on 4 vCPUs (AMD EPYC).", "r²SCAN+U single point with band energies, 3 runs (4 atoms, 1,323 k-points): from 6 s (bands at 197 k-points) to 6 s (bands at 1 k-point) on 4 vCPUs (AMD EPYC), summing to 18 s.", "Together these used 2.5 vCPU-minutes."]}}